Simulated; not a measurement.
{"formula": "Y2W3O12", "space_group": "Pbcn", "property": "point defect", "of": {"defect": "interstitial Y"}, "method": {"name": "DD-RSH-CAM supercell at one k-point, with the atoms held where r²SCAN left them after a search in PBEsol, and corrected for its size", "program": "VASP 6.6.1, with our DFT code for the band gap and the permittivities, and pydefect 0.10.1 for the correction", "known_error": "This sort of defect wasn't checked systematically, but donors' levels deeper than 0.1 eV were 0.4 eV from measured ones on average, and anion vacancies' 0.2 eV."}, "notes": ["Charges from +3 to −3 were calculated, in a supercell of 68 atoms whose images lie 10.1 Å apart. There, at one mean-value k-point, away from Γ, VASP relaxed 17 defect structures with PBEsol, and then, with r²SCAN, the best at each charge that the defect held. A relaxation stops, often at its first step in the second functional, once it is predicted to gain under 4 meV more in the first or 8 meV in the second, and that gain is counted. One that runs out of steps may have up to 50 meV left. The size correction (after Kumagai and Oba) uses a static permittivity of 5.9 to 6.3 by axis.", "Each charge's spin was chosen in PBEsol, at a k-point that splits degenerate levels, so a higher one may be the true one. Only its likeliest places were calculated, so a lower one may have been missed. Only the nearest neighbours are listed, so longer bonds may be left out.", "The remaining notes are on the crystal's structure and ground state.", "A real form can lie above another if it is made at high pressure or temperature. DFT can also misrank two forms, as r²SCAN puts rutile above anatase, and hcp Co above bcc.", "In a wide-gap oxide of Ti, V, Nb, Ta, Mo or W, the gap in r²SCAN is typically 0 to 15% below the measured edge of absorption, by our tests."], "caution": "Some of these results are doubtful; see the notes after them.", "values": {"host_band_gap_eV": 8.95, "stable_charges": null, "transition_levels": [{"charges": "+3/+2", "above_valence_band_eV": 4.77, "below_conduction_band_eV": 4.17}, {"charges": "+2/0", "above_valence_band_eV": null, "below_conduction_band_eV": null}, {"charges": "0/-2", "above_valence_band_eV": null, "below_conduction_band_eV": null}]}, "structure": {"cell": {"a": 14.05, "b": 10.05, "c": 10.158}, "sites": [["Y", "8d", 0.1179, 0.2508, 0.032], ["W", "4c", 0, 0.5256, 0.25], ["W", "8d", 0.143, 0.1085, 0.3844], ["O", "8d", 0.0329, 0.1802, 0.431], ["O", "8d", 0.0616, 0.3727, 0.8646], ["O", "8d", 0.0831, 0.4232, 0.1662], ["O", "8d", 0.139, 0.0658, 0.9121], ["O", "8d", 0.1627, 0.1394, 0.2145], ["O", "8d", 0.236, 0.18, 0.4794]], "relaxed_in": "r²SCAN", "starting_structure": "a calculated one from the Materials Project"}, "ground_state": {"method": "r²SCAN", "program": "our DFT code", "energy_above_hull_meV_per_atom": 17, "magnetic_order": "none"}, "notes_on_the_results": {"notes": ["VASP then ran DD-RSH-CAM on seven of the defect's structures and on the perfect cell, with the atoms held. Those are the states that were stable in r²SCAN or might become so, and the hybrid hasn't tested any other charge. The valence-band top is the perfect cell's highest level, moved by r²SCAN's step from its k-point to the true top, and the gap of 8.9 eV is DD-RSH-CAM's by our DFT code. These values leave out spin–orbit coupling, which narrows the ground state's gap by 0.02 eV. DD-RSH-CAM's share of exact exchange falls from 100% at short range to 38% at long range, which is the inverse of the crystal's electronic permittivity, and is half way between at 0.4 Å. Where a band edge is made of d levels whose shell isn't full, DD-RSH-CAM's gap can be far too wide: by 1 to 3 eV in the monoxides from MnO to NiO (Liu et al., 2020, J. Phys.: Condens. Matter 32, 015502). In our tests it is 0.7 eV too wide in TiO₂, whose shell is empty, and in LiCoO₂, whose cobalt has no moment, it is 6.5 eV where HSE06 gives 4.2.", "The study in r²SCAN has these doubts. The closed shell at a charge of +1 came out unstable beside a stable open one, from whose structure it wasn't started. So a lower form or spin of it may have been missed, and its energy and levels aren't settled. The hybrid ran only on its structures, so a level beside a charge of +1 isn't settled here either.", "At a charge of −1 it was run only without spin, between two states that have spin. So a lower state there may have been missed, and the level that skips it isn't settled.", "As the Fermi level rises through the gap, the defect's charge seems to go from +3 to +2, then 0, then −2. (+3/+2) lies 4.77 eV above the valence-band top and 4.17 eV below the conduction-band bottom. (+2/0) isn't settled, and came out 6.97 eV above the valence-band top and 1.98 eV below the conduction-band bottom. It takes more than one electron at once (negative U), and there the charge +1 lies 0.34 eV higher. (0/−2) isn't settled, and came out 7.41 eV above the valence-band top and 1.54 eV below the conduction-band bottom. It takes more than one electron at once, but there the charge −1 lies 0.02 eV higher, so near that a negative U isn't shown.", "Counting from the valence-band top, the study from r²SCAN's energies, in HSE06's gap of 6.2 eV, has (+3/+2) at 3.47 eV; (+2/0) at 4.83 eV; (0/−1) at 5.45 eV; (−1/−2) at 5.85 eV. That puts (+3/+2) 2.69 eV, (+2/0) 1.33 eV, (0/−1) 0.71 eV and (−1/−2) 0.30 eV below HSE06's conduction-band bottom. Not all of that study's levels are settled.", "At a charge of +3, it has 6 O at 2.22 to 2.45 Å, and 2 O atoms have moved 0.6 to 0.7 Å towards it. At a charge of +2, with one unpaired electron and 83% of the atoms' spin on one W, it has 6 O at 2.18 to 2.52 Å. At a charge of 0, with one unpaired electron and 65% of the atoms' spin on one W, it has 6 O at 2.15 to 2.57 Å, and one O atom has moved 1.6 Å towards it. At a charge of −2, with one unpaired electron and 82% of the atoms' spin on one W, it has 6 O at 2.24 to 2.59 Å, and one O atom has moved 1.7 Å off its site.", "At a charge of +1, DD-RSH-CAM leaves a force of 2.2 eV/Å, net of any in the perfect cell, on an atom of a localised state that misses being stable by 0.34 eV, so that state might gain up to some tenths of an eV by relaxing.", "The remaining notes are on the crystal's structure and ground state.", "The crystal lies 17 meV per atom above another structure of this formula, one built by analogy in space group C2/c."]}, "run_times": {"this_property": ["Our DFT code, r²SCAN DFPT permittivity and Born charges with their ground state (68 atoms, 8 k-points, further k-points of its own for the field's response): 88 s on 16 vCPUs (AMD EPYC).", "Our DFT code, RPA@r²SCAN dielectric matrix at one q-point with its ground state (68 atoms, 1 k-point, 5,984 empty bands, 100 eV screening cutoff): 14 min on 16 vCPUs (AMD EPYC).", "Our DFT code, DD-RSH-CAM single point (68 atoms, 4 k-points): 8.3 min on 32 vCPUs (AMD EPYC).", "Our DFT code, DD-RSH-CAM's screened stand-in single point with band energies (68 atoms, 4 k-points, bands at 3 k-points): 16 min on 32 vCPUs (AMD EPYC).", "Our DFT code, r²SCAN single point (68 atoms, 8 k-points): 15 s on 16 vCPUs (AMD EPYC).", "Our DFT code, HSE06 single point with band energies (68 atoms, 4 k-points, bands at 3 k-points): 12 min on 32 vCPUs (AMD EPYC).", "Our DFT code, r²SCAN single point with band energies (68 atoms, 18 k-points, bands at 4 k-points): 21 s on 16 vCPUs (AMD EPYC).", "Our DFT code, r²SCAN DFPT Γ-point phonons, permittivity and Born charges with their ground state (68 atoms, 8 k-points, further k-points of its own for the field's response): 7.8 min on 16 vCPUs (AMD EPYC).", "pydefect, finite-size charge corrections, 27 runs: 2 to 4 s each on 4 vCPUs, summing to 79 s.", "Its runs, timed or not, include those on the perfect crystal, and the semilocal search for the defect's structures."]}}